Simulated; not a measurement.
{"formula": "BaZnSn", "space_group": "P6_3/mmc", "property": "Bader charges", "method": {"name": "r²SCAN, with Bader's analysis of the density", "program": "our DFT code", "known_error": "In our tests on over 100 crystals, our DFT code's and VASP's mean charges of an element differed by 0.01 e in the median, and by about 0.3 e at most, in perchlorates, where our DFT code's match a calculation with all the electrons."}, "notes": ["A Bader charge is not an oxidation state: in a salt it's usually smaller, and in an alloy it also counts how the atoms share the space.", "Our own script averages the atoms' charges, and gives any maximum of the density on a bond between two like atoms of a non-metal or metalloid to those atoms.", "Electrons between the atoms, as in an electride, count as an atom's unless the density has a maximum there.", "The values leave out spin–orbit coupling.", "The remaining notes are on the crystal's structure and ground state.", "A crystal with this formula and space group has been made, but this one began from another, predicted structure, and needn't have the same arrangement of atoms."], "structure": {"cell": {"a": 4.671, "c": 20.128}, "sites": [["Ba", "2a", 0, 0, 0], ["Ba", "2b", 0, 0, 0.25], ["Zn", "4f", "1/3", "2/3", 0.1246], ["Sn", "4f", "1/3", "2/3", 0.6245]], "relaxed_in": "r²SCAN", "starting_structure": "a calculated one from the Alexandria database"}, "values": {"mean_charges_e": {"Ba": 1.28, "Zn": -0.24, "Sn": -1.04}, "mean_basin_volumes_Å3": {"Ba": 30.3, "Zn": 24.6, "Sn": 40.2}}, "ground_state": {"method": "r²SCAN", "program": "our DFT code", "energy_above_hull_meV_per_atom": 7, "magnetic_order": "none"}, "notes_on_the_results": {"notes": ["The remaining notes are on the crystal's structure and ground state.", "The crystal lies 7 meV per atom above another structure of this formula, a measured one (COD 1527804) in space group P6_3/mmc too but with its atoms arranged differently."]}, "run_times": {"this_property": ["Our DFT code, r²SCAN single point with Bader charges (12 atoms, 363 k-points): 59 s on 4 vCPUs (Intel Xeon)."]}}